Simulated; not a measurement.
{"formula": "CaMgSiO4", "space_group": "Pnma", "property": "the elastic constants, and the bulk, shear and Young's moduli", "method": {"name": "small strains, starting from the crystal as relaxed in SCAN", "program": "VASP 6.6.1", "run_in": "SCAN", "as_run": ["VASP strained the relaxed crystal, in SCAN."], "in_general": "The cell is strained slightly along each independent direction, its atoms are relaxed, and the elastic constants are read from the stresses, in the ground state's own method and magnetic order. The moduli are Hill's means for a dense polycrystal at 0 K. They say how a perfect crystal gives at first, and nothing of when it yields or breaks. Our DFT code, VASP or ABINIT gives the forces and stresses, and our own scripts fit the constants to them. Outside our DFT code they also relax the atoms, and they correct VASP's stress for its cutoff."}, "notes": ["VASP strained the relaxed crystal, in SCAN."], "structure": {"cell": {"a": 11.052, "b": 6.345, "c": 4.801}, "sites": [["Ca", "4c", 0.2235, 0.25, 0.4766], ["Mg", "4a", 0, 0, 0], ["Si", "4c", 0.4196, 0.25, 0.91], ["O", "4c", 0.0522, 0.25, 0.7494], ["O", "4c", 0.4235, 0.25, 0.2462], ["O", "8d", 0.1467, 0.5446, 0.2705]], "relaxed_in": "SCAN", "starting_structure": "a measured one from the Crystallography Open Database"}, "values": {"bulk_modulus_in_GPa": 112, "shear_modulus_in_GPa": 61, "Young's_modulus_in_GPa": 154}, "notes_on_the_results": {"notes": ["Elastic constants in GPa (atoms relaxed under strains of about 1%, x along a and y in the plane of a and b): C₁₁ = 159, C₁₂ = 80.3, C₁₃ = 63.5, C₂₂ = 197, C₂₃ = 74.3, C₃₃ = 228, C₄₄ = 66.1, C₅₅ = 63.7, C₆₆ = 55.9.", "A polycrystal, by Hill's mean: bulk modulus 112 GPa, shear modulus 60.8 GPa, Young's modulus 154 GPa, Poisson's ratio 0.27."]}, "run_times": {"this_calculation": ["The learned potential PET-OMat, finite-difference Hessian to precondition DFT's relaxation, 7 runs (28 atoms): 8 to 17 s each on 4 vCPUs (AMD EPYC), summing to 1.8 min.", "VASP, SCAN relaxation in a fixed cell for the elastic constants, 7 runs (28 atoms, 60 k-points): from 6.0 min (2 steps) to 18 min (4 steps) on 16 vCPUs, summing to 91 min.", "Together these used 24 vCPU-hours."]}}